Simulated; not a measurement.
{"formula": "CuAlTe2", "space_group": "I-42d", "property": "point defect", "of": {"defect": "interstitial Te"}, "method": {"name": "r²SCAN+rVV10 supercell at one k-point, searched from several starting structures in PBEsol, corrected for its size, and set against HSE06's band edges", "program": "VASP 6.6.1, with our DFT code for the band edges and the permittivity, and pydefect 0.10.1 for the correction", "known_error": "This sort of defect wasn't checked systematically, but donors' levels deeper than 0.1 eV were 0.4 eV from measured ones on average, and anion vacancies' 0.6 eV; formation energies were 0.5 eV off for Schottky and Frenkel pairs, nearly all in halides, and a like calculation of neutral oxygen vacancies was 0.8 eV off."}, "notes": ["Charges from +2 to −2 were calculated, in a supercell of 48 atoms whose images lie 11.2 Å apart. There, at one mean-value k-point, away from Γ, VASP relaxed 17 defect structures with PBEsol, and then, with r²SCAN+rVV10, the best at each charge that the defect held. A relaxation stops, often at its first step in the second functional, once it is predicted to gain under 4 meV more in the first or 8 meV in the second, and that gain is counted. One that runs out of steps may have up to 50 meV left. The size correction (after Kumagai and Oba) uses a static permittivity of 9.9 to 10.3 by axis.", "The remaining notes are on the crystal's structure and ground state.", "r²SCAN+rVV10 puts Cu's and Ag's filled d levels too high, so such a compound's gap is typically 0.6 to 1.1 eV too narrow, and can close.", "With spin–orbit coupling a gap in r²SCAN+rVV10 is usually too narrow, so it needn't be nearer the real one than the gap without."], "caution": "Some of these results are doubtful; see the notes after them.", "values": {"host_band_gap_eV": 2.26, "stable_charges": [1, 0, -1, -2], "transition_levels": [{"charges": "+1/0", "above_valence_band_eV": 0.08, "below_conduction_band_eV": 2.18}, {"charges": "0/-1", "above_valence_band_eV": 1.49, "below_conduction_band_eV": 0.77}, {"charges": "-1/-2", "above_valence_band_eV": 1.86, "below_conduction_band_eV": 0.4}], "formation_energy_with_fermi_level_at_valence_band_top_eV": {"+2": 2.68, "+1": 2.61, "0": 2.69, "-1": 4.18, "-2": 6.04}, "formation_energy_with_fermi_level_in_mid_gap_eV": 2.69, "growth_for_these_energies": {"favours_the_defect": "most", "chemical_potentials_from_elements_at_0_K_eV": {"Te": 0.0}, "in_equilibrium_with": ["elemental Te"]}, "opposite_growth": {"chemical_potentials_from_elements_at_0_K_eV": {"Te": -0.45}, "in_equilibrium_with": ["solid CuAl₅Te₈ (structure by analogy)", "solid Cu₃Al from the Materials Project"], "adds_to_formation_energy_eV": 0.45}, "unpaired_electrons": {"+1": 1, "0": 0, "-1": 1, "-2": 0}, "capture_of_a_carrier": {"charge_before": -1, "captures": "hole", "zero_phonon_line_eV": 1.49, "relaxation_energy_eV": 0.54, "mean_phonon_energy_meV": 11, "huang_rhys_factor": 50.4, "classical_barrier_to_nonradiative_capture_eV": 0.42, "emission_peak_if_radiative_eV": 0.95, "emission_width_at_300_K_eV": 0.4}}, "structure": {"cell": {"a": 6.014, "c": 11.955}, "sites": [["Cu", "4a", 0, 0, 0], ["Al", "4b", 0, 0, 0.5], ["Te", "8d", 0.2408, 0.25, 0.125]], "relaxed_in": "r²SCAN+rVV10", "starting_structure": "a calculated one from the Materials Project"}, "ground_state": {"method": "r²SCAN+rVV10", "program": "our DFT code", "energy_above_hull_meV_per_atom": 0, "magnetic_order": "none"}, "notes_on_the_results": {"notes": ["Aligned by the mean electrostatic potential, HSE06's valence-band top lies 0.48 eV below r²SCAN+rVV10's, and its conduction-band bottom 0.07 eV above r²SCAN+rVV10's, whose gap is 1.71 eV with the supercell's settings. These values leave out spin–orbit coupling, which narrows the ground state's gap by 0.16 eV. Unless it is said below, a deep level stays put while those edges move, so its depth changes by that edge's shift.", "At a charge of −2, it has 1 Cu at 2.52 Å, 3 Al at 2.58 to 3.00 Å and 1 Te at 3.08 Å, and one Te atom has moved 1.1 Å away from it. At a charge of −1, with one unpaired electron and 57% of the atoms' spin on one Cu, one Al and one Te, it has 2 Al at 2.58 to 2.93 Å and 2 Te at 2.85 to 2.96 Å, and one Al atom has moved 1.3 Å away from it. At a charge of 0, it has 2 Al at 2.50 to 2.85 Å and 1 Te at 2.75 Å, and one Te atom has moved 1.1 Å away from it. At a charge of +1, with one unpaired electron and 59% of the atoms' spin on two Te and two Cu, it has 2 Cu at 2.52 to 2.80 Å, 2 Te at 2.77 to 3.02 Å and 1 Al at 2.93 Å, and one Te atom has moved 1.0 Å away from it.", "At a charge of −1 the defect can capture a hole from the valence-band top, which frees 1.49 eV. The atoms then move, by 17.5 amu^½ Å in mass-weighted distance, and give 0.54 eV to phonons, so the emission peaks at 0.95 eV. Of that relaxation, 0.03 eV is the correction for the cell's size, mostly for the ions' polarisation beyond it. The motion and its forces are only those within the cell. By the forces that set off that motion, the phonons' mean energy is 11 meV, and so the Huang–Rhys factor is 50. That makes the band 0.18 eV wide at half its height in the cold, and 0.40 eV at 300 K. The two states' parabolas cross 0.42 eV up, which is the classical barrier to capture without light. Any error in HSE06's gap passes into these energies. Stiff modes rule the phonons' mean energy, so the Huang–Rhys factor is a lower bound. In our tests in GaN, this method's emission peaks were 0.15 to 0.9 eV too low.", "These further numbers aren't settled. At a charge of −1 the search for a trapped hole found one that is bound by 1.17 eV, but only 19% of it lies on its leading atom. The distortion that traps the hole costs 0.32 eV, so that its light would peak at 0.77 eV.", "At a charge of +2, where it isn't stable, the last carriers may be the band's own, which only so small a cell holds near the defect. The level (+1/0) lies inside r²SCAN's own valence band, and would leave the gap if it moved with that edge to HSE06's. The level (+1/0) lies so near the valence-band top that the charge +1 may not be stable. Each charge's spin was chosen in PBEsol, at a k-point that splits degenerate levels, so a higher one may be the true one. Only its likeliest places were calculated, so a lower one may have been missed. Only the nearest neighbours are listed, so longer bonds may be left out."]}, "run_times": {"this_property": ["Our DFT code, r²SCAN single point, 2 runs (8 atoms): 8 s (75 k-points) and 12 s (200 k-points) on 4 vCPUs (AMD EPYC).", "Our DFT code, r²SCAN single point with band energies, 3 runs (8 atoms): from 6 s (5×5×5 k-mesh, bands at 4 k-points) to 10 s (75 k-points, bands at 49 k-points) on 4 vCPUs (AMD EPYC), summing to 23 s.", "Our DFT code, HSE06 single point with band energies (8 atoms, 75 k-points, bands at 4 k-points): 73 s on 16 vCPUs (AMD EPYC).", "Our DFT code, r²SCAN DFPT Γ-point phonons, permittivity and Born charges with their ground state (8 atoms, 75 k-points, 7×7×7 k-mesh for the density and further k-points of its own for the field's response): 46 s on 16 vCPUs (AMD EPYC).", "pydefect, finite-size charge corrections, 20 runs: 2 to 3 s each on 4 vCPUs, summing to 50 s.", "Its runs, timed or not, include those on the perfect crystal, and any on an element, but not those behind its hull of competing phases."]}}